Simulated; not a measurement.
{"formula": "TbPO4", "space_group": "I4_1/amd", "property": "the elastic constants, and the bulk, shear and Young's moduli, in a hybrid", "method": {"name": "small strains in a hybrid, starting from the crystal as relaxed in PBE0", "program": "dft", "run_in": "PBE0", "as_run": ["The DFT code strained the relaxed crystal in PBE0. Its stresses are corrected for a coarse k-mesh by runs of r²SCAN."], "by_quantity": ["bulk modulus: PBE0, Hill's mean"], "in_general": "The crystal is strained slightly along each independent direction, in the hybrid that relaxed it and its own magnetic order. Each cell's atoms are relaxed on a coarse k-mesh, and r²SCAN's change of stress on a fine one corrects for that, except in a magnetic or correlated insulator, or where a strain nearly closes r²SCAN's gap. The moduli are Hill's means at 0 K. The DFT code relaxes the crystal and each strained cell's atoms, and gives the stresses. Our own scripts combine them and fit the constants.", "caveats": ["Our PAW files hold the 4f electrons of Tb in the core, as those of a trivalent ion, so its 4f moments and levels are left out unless a method treats that shell by name."]}, "notes": ["The DFT code strained the relaxed crystal in PBE0. Its stresses are corrected for a coarse k-mesh by runs of r²SCAN."], "caution": "Some of these results are doubtful; see the notes after them.", "values": {"bulk_modulus_in_GPa": 148, "shear_modulus_in_GPa": 64, "Young's_modulus_in_GPa": 167}, "structure": {"origin_choice": 2, "cell": {"a": 6.941, "c": 6.033}, "sites": [["Tb", "4a", 0, 0.75, 0.125], ["P", "4b", 0, 0.25, 0.375], ["O", "16h", 0, 0.0765, 0.2162]], "relaxed_in": "PBE0", "starting_structure": "a measured one from the Crystallography Open Database"}, "notes_on_the_results": {"notes": ["Elastic constants in GPa (atoms relaxed under strains of about 1%, x along a and y in the plane of a and b): C₁₁ = 271, C₁₂ = 28.8, C₁₃ = 99.1, C₃₃ = 381, C₄₄ = 73.4, C₆₆ = 17.0.", "A polycrystal, by Hill's mean: bulk modulus 148 GPa, shear modulus 63.6 GPa, Young's modulus 167 GPa, Poisson's ratio 0.31. The crystal is so anisotropic that the mean is only a rough guide, since Reuss's and Voigt's bounds put the shear modulus between 48.1 and 79.2 GPa.", "Held at the hybrid's lattice and not its own, and with its atoms relaxed, r²SCAN gives a bulk modulus of 151 GPa and a shear modulus of 64.6 GPa."]}, "run_times": {"this_calculation": ["r²SCAN relaxation in a fixed cell for the elastic constants, 3 runs (12 atoms, 5×5×5 k-mesh): from 18 s to 26 s (both of those: 5 steps) on 4 vCPUs (AMD EPYC), summing to 66 s.", "r²SCAN relaxation in a fixed cell for the elastic constants, 2 runs (12 atoms, 5×5×5 k-mesh): 12 s (7 steps) and 17 s (6 steps) on 16 vCPUs.", "PBE0 relaxation in a fixed cell for the elastic constants, 4 runs (12 atoms, 3×3×3 k-mesh): from 24 s (2 steps) to 59 s (5 steps) on 16 vCPUs, summing to 2.7 min.", "r²SCAN single point for the elastic constants, 8 runs (12 atoms): from 2 s (3×3×3 k-mesh) to 14 s (5×5×5 k-mesh) on 4 vCPUs, summing to 48 s.", "Together these used 59 vCPU-minutes."]}}